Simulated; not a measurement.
{"formula": "Sc3Cu8Ag", "space_group": "P3m1", "property": "plasma frequency and Fermi velocity", "method": {"name": "r²SCAN", "program": "The DFT code and BoltzTraP2 26.3.1", "known_error": "In our tests on 28 metals, its plasma frequencies missed the measured ones by 13% in the median and were mostly too high, most of all in the magnets Fe and FeSn, at 1.7 and 2.6 times the measured."}, "notes": ["BoltzTraP2 interpolated the bands from 991 irreducible k-points. The sums over the Fermi surface are at 300 K, without spin–orbit coupling. The plasma frequency is Drude's, unscreened. All electrons are taken to have one mean free path λ, which isn't calculated. Correlations that make electrons heavier are left out."], "structure": {"cell": {"a": 4.948, "c": 8.105}, "sites": [["Sc", "1a", 0, 0, 0], ["Sc", "1a", 0, 0, 0.3894], ["Sc", "1b", "1/3", "2/3", 0.543], ["Cu", "1c", "2/3", "1/3", 0.4528], ["Cu", "1c", "2/3", "1/3", 0.956], ["Cu", "3d", 0.4975, 0.5025, 0.2074], ["Cu", "3d", 0.8339, 0.1661, 0.7057], ["Ag", "1b", "1/3", "2/3", 0.9021]], "relaxed_in": "r²SCAN", "starting_structure": "a calculated one from the Alexandria database"}, "values": {"plasma_frequency_eV": 3.28, "rms_fermi_velocity_1e5_m_per_s": 2.98, "resistivity_times_mean_free_path_1e-16_ohm_m2": 14.8, "lowest_plasma_frequency_eV": 2.62, "highest_plasma_frequency_eV": 3.56, "resistivity_times_mean_free_path_along_best_axis_1e-16_ohm_m2": 12.7, "resistivity_times_mean_free_path_along_worst_axis_1e-16_ohm_m2": 22.7}, "ground_state": {"method": "r²SCAN", "program": "dft", "energy_above_hull_meV_per_atom": 9, "magnetic_order": "none"}, "notes_on_the_results": {"notes": ["The plasma frequency is 3.56 eV in the ab plane and 2.62 along c, with a root mean square of 3.28. On their own k-mesh, these sums have 0.66 states per eV and atom at the Fermi level.", "The resistivity times λ is 12.7 × 10⁻¹⁶ Ω m² in the ab plane and 22.7 along c, with a harmonic mean of 14.8."]}, "run_times": {"this_property": ["r²SCAN single point with band energies (12 atoms, 320 k-points, bands at 54 k-points): 34 s on 4 vCPUs (AMD EPYC).", "r²SCAN single point with band energies, 7 runs (12 atoms, 320 k-points): from 21 s (bands at 147 k-points) to 43 s (bands at 495 k-points) on 16 vCPUs (AMD EPYC), summing to 3.8 min.", "BoltzTraP2, band interpolation and Boltzmann transport, 4 runs (12 atoms, 8 bands): from 5 s (54 irreducible k-points) to 10 s (991 irreducible k-points) on 4 vCPUs (AMD EPYC), summing to 25 s.", "Together these used 65 vCPU-minutes."]}}